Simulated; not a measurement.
{"formula": "Mn3Al2Si3O12", "space_group": "Ia-3d", "property": "relaxed structure and ground state", "method": {"name": "PBE0", "program": "dft", "in_general": "The crystal is relaxed with density functional theory in a plane-wave PAW code, using PBE0, a hybrid functional with a quarter of exact exchange, with spin. DFT starts from a learned potential's guess (PET-MAD or PET-OMat) where that lies near the starting structure, and from the starting structure too where the guess goes far. A few collinear magnetic orders are tried wherever a moment survives, and the relaxation keeps the starting symmetry unless such an order lowers it. All this is at 0 K, for perfectly ordered crystals, without zero-point energy, spin–orbit coupling, a Hubbard U or long-range dispersion forces. Here r²SCAN relaxes each crystal first and searches its magnetic orders. PBE0 then relaxes it again on a coarser k-mesh, and its energy is corrected to the usual mesh by the change that r²SCAN shows between the two. In HSE06, where we tested it, that leaves an error of about 2 meV per atom in an insulator, and up to 20 in a metal. Where both functionals give a crystal no moments and a gap of over 0.15 eV, and r²SCAN shows that the coarser mesh displaces its structure, that is corrected in the same way."}, "structure": {"cell": {"a": 11.612}, "sites": [["Mn", "24c", 0.125, 0, 0.25], ["Al", "16a", 0, 0, 0], ["Si", "24d", 0.375, 0, 0.25], ["O", "96h", 0.0349, 0.0473, 0.6523]], "relaxed_in": "PBE0", "starting_structure": "a measured one from the Crystallography Open Database", "before_relaxation": {"space_group": "Ia-3d", "cell": {"a": 11.615}, "sites": [["Mn", "24c", 0.125, 0, 0.25], ["Al", "16a", 0, 0, 0], ["Si", "24d", 0.375, 0, 0.25], ["O", "96h", 0.0348, 0.0479, 0.6523]]}}, "values": {"volume_Å3_per_atom": 9.79, "density_g_per_cm3": 4.2, "formation_energy_eV_per_atom": -2.727, "band_gap_eV": 6.14, "least_direct_gap_eV": 6.19, "magnetic_order": "antiferromagnetic", "net_spin_moment_μB_per_formula_unit": 0.0, "largest_atomic_spin_moment_μB": 4.36}, "measured": ["Measured at 298 K: a = 11.615 Å (Rodehorst et al., American Mineralogist 87, 542, 2002; COD 9002692). The relaxed volume is 0.1% smaller. In the measured cell, the relaxed fractional coordinates put every atom within 0.01 Å of its measured place."], "notes_on_the_results": {"notes": ["Relaxed Mn₃Al₂Si₃O₁₂: space group Ia-3d, 80 atoms in the primitive cell, 9.79 Å³ per atom, 4.20 g/cm³", "Neighbours: Mn has 8 O (4 at 2.24 and 4 at 2.41 Å). Al has 6 O at 1.90 Å [AlO₆ octahedron]. Si has 4 O at 1.64 Å [SiO₄ tetrahedron, angles 101 to 114°]. O has 1 Si at 1.64 Å, 1 Al at 1.90 Å (Si–O–Al 133°) and 2 Mn at 2.24 and 2.41 Å. The shortest Mn–Si distance is 2.90 Å, Mn–Al 3.25 Å, Al–Si 3.25 Å, Mn–Mn 3.56 Å and Si–Si 3.56 Å.", "Formation energy: −2.727 eV per atom, from antiferromagnetic δ-Mn (space group Im-3m, not its usual form), fcc Al (space group Fm-3m), Si (space group Fd-3m) and O₂ molecules.", "Magnetism: antiferromagnetic, with no net moment. Spins are opposed in 2/3 of the Mn–Mn pairs at 3.56 Å. The moments within atomic spheres, whose radii are about 0.4 of each atom's shortest bond and so grow with it, are Mn ±4.36; O ±0.04 and 0.00 μB. r²SCAN searched the magnetic orders from 20 collinear starts, and its best with opposed spins was then relaxed in PBE0, as were parallel spins. In PBE0 it lies 4.8 meV per Mn below them. In r²SCAN itself, the best order with opposed spins lies 6.1 meV per Mn below parallel spins.", "r²SCAN had relaxed the crystal to 9.78 Å³ per atom.", "Band gap (PBE0): 6.14 eV, indirect, from H to Γ. The least direct gap is 6.19 eV, at Γ. On this structure r²SCAN's gap is 3.68 eV, and its least direct gap is 3.71 eV."]}, "run_times": {"this_calculation": ["The learned potential PET-OMat, first guess at the structure, which DFT may not use (80 atoms): 19 s on 4 vCPUs (Intel Xeon).", "r²SCAN single point, 26 runs (80 atoms, spin-polarised): from 10 s (2×2×2 k-mesh, light settings) to 78 s (4×4×4 k-mesh) on 16 vCPUs, summing to 11 min.", "r²SCAN single point, 3 runs (80 atoms, 2×2×2 k-mesh, spin-polarised): from 22 s to 30 s (light settings) on 4 vCPUs (AMD EPYC), summing to 82 s.", "r²SCAN relaxation (80 atoms, 3×3×3 k-mesh, spin-polarised, 5 steps): 36 s on 16 vCPUs (AMD EPYC).", "PBE0 single point, 2 runs (80 atoms, 2×2×2 k-mesh, spin-polarised): 50 s to 1.7 min each on 32 vCPUs (AMD EPYC).", "PBE0 single point (80 atoms, 2×2×2 k-mesh, spin-polarised): 74 s on 16 vCPUs (AMD EPYC).", "PBEsol+U single point, 2 runs (80 atoms, 2×2×2 k-mesh, spin-polarised): 30 to 37 s each on 4 vCPUs (AMD EPYC).", "PBE0 single point, 2 runs (80 atoms, 2×2×2 k-mesh, spin-polarised): 4.2 to 6.0 min each on 32 vCPUs (AMD EPYC).", "PBE0 relaxation, 2 runs (80 atoms, 2×2×2 k-mesh, spin-polarised, 4 steps): 86 s to 2.0 min each on 32 vCPUs (AMD EPYC).", "r²SCAN single point with band energies, 2 runs (80 atoms, 4×4×4 k-mesh, spin-polarised): 78 s (bands at 17 k-points) and 98 s (bands at 14 k-points) on 16 vCPUs (AMD EPYC).", "Together these used 13 vCPU-hours."]}}